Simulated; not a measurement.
{"formula": "HoPO4", "space_group": "I4_1/amd", "property": "relaxed structure and ground state", "method": {"name": "revPBE+D3", "program": "our DFT code", "in_general": "The crystal is relaxed with density functional theory in our DFT code, a plane-wave PAW code, using revPBE+D3, with spin. That is revPBE, a GGA functional, with the D3(BJ) correction for dispersion forces. DFT starts from a learned potential's guess (PET-MAD or PET-OMat) where that lies near the starting structure, and from the starting structure too where the guess goes far. A few collinear magnetic orders are tried wherever a moment survives, and the relaxation keeps the starting symmetry unless such an order lowers it. All this is at 0 K, for perfectly ordered crystals, without zero-point energy, spin–orbit coupling or a Hubbard U.", "caveats": ["Holding 4f in the core can leave false steps in formation energy against La and Lu, which keep it in the valence. We haven't measured them in revPBE+D3. A frozen 4f shell overstates the lanthanides' contraction. In our r²SCAN tests against measured cells, insulators' volumes were typically 2% too large with Pr or Nd and 1 to 2% too small with Dy to Tm, against 0.5% too large with Y, La or Lu.", "Our PAW files hold the 4f electrons of Ho in the core, as those of a trivalent ion, so its 4f moments and levels are left out unless a method treats that shell by name."]}, "notes": ["Ho is calculated as trivalent, with its 4f electrons held in the core, so their moment and levels are left out. Its PAW file is pslibrary's, regenerated by Quantum ESPRESSO 7.5's atomic code with an added f projector that was set by agreement with VASP.", "Holding 4f in the core can leave false steps in formation energy against La and Lu, which keep it in the valence. We haven't measured them in revPBE+D3. A frozen 4f shell overstates the lanthanides' contraction. In our r²SCAN tests against measured cells, insulators' volumes were typically 2% too large with Pr or Nd and 1 to 2% too small with Dy to Tm, against 0.5% too large with Y, La or Lu."], "structure": {"origin_choice": 2, "cell": {"a": 6.881, "c": 6.03}, "sites": [["Ho", "4a", 0, 0.75, 0.125], ["P", "4b", 0, 0.25, 0.375], ["O", "16h", 0, 0.0737, 0.2142]], "relaxed_in": "revPBE+D3", "starting_structure": "a measured one from the Crystallography Open Database", "before_relaxation": {"space_group": "I4_1/amd", "origin_choice": 2, "cell": {"a": 6.877, "c": 6.018}, "sites": [["Ho", "4a", 0, 0.75, 0.125], ["P", "4b", 0, 0.25, 0.375], ["O", "16h", 0, 0.0757, 0.2165]]}}, "values": {"volume_Å3_per_atom": 11.9, "density_g_per_cm3": 6.05, "formation_energy_eV_per_atom": -3.007, "band_gap_eV": 6.17, "least_direct_gap_eV": 6.17, "magnetic_order_without_4f_moments": "none"}, "measured": ["Measured at an unlisted temperature: a = 6.877 Å and c = 6.018 Å (Ni et al., American Mineralogist 80, 21, 1995; COD 9001657). The relaxed volume is 0.3% larger. In the measured cell, the relaxed fractional coordinates put every atom within 0.02 Å of its measured place."], "notes_on_the_results": {"notes": ["Relaxed HoPO₄: space group I4_1/amd, 12 atoms in the primitive cell, 11.90 Å³ per atom, 6.05 g/cm³", "Neighbours: Ho has 8 O (4 at 2.29 and 4 at 2.38 Å) [distorted HoO₈ triangular dodecahedron]. P has 4 O at 1.55 Å. O has 1 P at 1.55 Å and 2 Ho at 2.29 and 2.38 Å. The shortest Ho–Ho distance is 3.76 Å.", "Formation energy: −3.007 eV per atom, from hcp Ho (space group P6_3/mmc), black P (space group Cmce; measured enthalpies start from red P or else from white P, which lies higher) and O₂ molecules.", "Magnetism: no moments survive from a start with parallel spins. Ho's 4f moment is left out, since its 4f electrons are held in the core.", "Band gap (revPBE+D3): 6.17 eV, direct, at Γ."]}, "run_times": {"this_calculation": ["Our DFT code, revPBE+D3 single point, 2 runs (12 atoms): 6 s (256 k-points) and 11 s (4×4×4 k-mesh, spin-polarised) on 4 vCPUs (Intel Xeon).", "Our DFT code, revPBE+D3 relaxation (12 atoms, 4×4×4 k-mesh, 5 steps): 25 s on 4 vCPUs (Intel Xeon).", "Our DFT code, revPBE+D3 single point with band energies, 3 runs (12 atoms, 4×4×4 k-mesh): from 7 s (bands at 20 k-points) to 13 s (bands at 60 k-points) on 4 vCPUs (Intel Xeon), summing to 27 s.", "s-dftd3, D3 dispersion energies at several volumes (12 atoms): 1 s on 4 vCPUs (Intel Xeon).", "Together these used 4.7 vCPU-minutes."]}}